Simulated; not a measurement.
{"defect": "one of the stack's own Si–Si bonds", "passivant": "2 H", "place": "0.7 Å into the Si₀.₂₅Ge₀.₇₅ from interface 2, relaxed Si₀.₂₅Ge₀.₇₅(001) under SiO₂", "stack": "SiO₂ on relaxed Si₀.₂₅Ge₀.₇₅(001)", "series": ["the passivants of one bond (at Si2–Si7, one of the stack's own Si–Si bonds) in a stack of SiO₂ on relaxed Si₀.₂₅Ge₀.₇₅(001), by the passivant"], "model": "The clean cell has 212 atoms and is 11.2 × 11.2 Å in the plane. It repeats 18 Å of Si₀.₂₅Ge₀.₇₅ and 12 Å of amorphous SiO₂, with no vacuum. In the plane the Si₀.₂₅Ge₀.₇₅ has r²SCAN's lattice constant (a = 5.611 Å). The alloy is ordered, but its atoms that bond to the film's anions are all Si, and those that bear H are Ge. Its band edges are those of a 16-atom cell of another order, which in r²SCAN lay within 0.06 eV (about 10% of the gap) of the mean of six random 64-atom ones. The film is one small, fully bonded network of about 2.2 g/cm³, which stands in for the glass. The channel's atoms with one, two and three bonds to O number 5, 2 and 1 at interface 1, and 4, 3 and 2 at interface 2. The cell has the bonds of a model of SiO₂ on relaxed Si₀.₅Ge₀.₅(001). That is one of 48 networks that were annealed by switching bonds under a model of springs, with four H atoms on chosen sorts of site. The learned potential PET-MAD relaxed the lowest, and r²SCAN chose among eight for a low energy, a clean gap, a small field in the channel and a usual density. The cell was aged until 47 anneals and pushes with PET-MAD proposed nothing that r²SCAN put 0.01 eV lower. r²SCAN then relaxed its atoms and its period. A real interface has many local structures, and this is only one. The alloy's order has two planes of pure Ge and two of half Ge in turn, which a trend with depth will follow.", "method": "Plane-wave PAW DFT in our DFT code, with waves that fade out about a cutoff of 510 eV and end at 561, the one k-point (¼, ¼, ¼) and 0.01 eV of Gaussian smearing. The meta-GGA r²SCAN and the screened hybrid HSE06 each relaxed all the atoms, at a fixed lattice. The learned potential PET-MAD, which knows no charge, relaxed 44 starts of the bare defect and 54 with the passivant, and proposed their forms. Rough neutral single points, and then the relaxed states' orbitals, suggested which charges could be stable with the Fermi level between about -1.6 and 2.5 eV on HSE06's scale below. No charge past ±4 was tried, nor past ±2 in a cell that differs from the clean one only by an O atom or an added H. r²SCAN relaxed the likeliest forms, and any that were built by rule, with the charge +2, +1, 0, −1 or −2 when bare and +2, +1, 0, −1 or −2 with the passivant. In each charge that the bare defect or the passivated one held, it also relaxed any new form among the lowest two that another learned potential found from those forms and 32 or more distortions. For the bare and the passivated defect that search had two rounds, whose starts and forms are counted together, repeats included. The second had more and other distortions, and handed up to twice as many forms to r²SCAN. HSE06 relaxed the lowest of them, and further starts. Each charge's lowest state was then solved again with a free spin and a search for lower electronic states. A charge counts only if it stays at the defect, and its periodic images are removed by this study's own solution of Komsa and Pasquarello's model for layered dielectrics. The single points are only of the charges that HSE06 holds. So small a cell can't show a shallow level. A layer's band edges are calculated apart, in the same functional on a k-mesh, and lined up by the potential at its inner atoms. They are the bulk material's, and lack a thin layer's confinement, though a monolayer's are those of the lone sheet. A crystal's have r²SCAN's shift from spin–orbit coupling, which nothing else has, and a glass's lie in the tails of its bands. No energy has vibrations or temperature.", "known_errors": "Against 10 measured activation energies of H₂'s reaction with dangling bonds and of the H's loss, with zero-point terms, HSE06 was 0.35 eV off on average (16% of their size). That missed our marks, but beat predicting no change between like cases. The others' mean misses were: HISS 0.36 eV (17%), r²SCAN 0.39 eV (18%). At the Si and Ge of a channel, its barriers counted from H₂ in the gas were on average 0.33 eV too low (21%), and its energies to free an H atom 0.48 eV too high (18%). Some of the measured barriers count from H₂ dissolved in the oxide, which could move that first error by 0.1 eV (6%) either way. Those are all in Si, SiGe, SiC or SiO₂, and no other material's, passivant's or step's energy was checked. r²SCAN's anharmonic X–H stretches were on average 2.6% from 12 measured ones, some of them on free surfaces. That failed our check, as it did no better between like cases than predicting no change. Against 10 measured levels of dangling bonds at Si and SiC under SiO₂, HSE06 was 0.58 eV off on average (28% of the gap). That failed our check, as it did no better between like cases than predicting no change. On Si its +1/0 levels were on average 0.31 eV too low (28%), and its 0/−1 levels 0.13 eV too high (12%). On SiC those of a C adatom over a second-layer C, which may not be the measured centre, were 2.01 eV too high (62%). Against 46 measured levels of main-group defects in bulk crystals, placed in the middle of such stacks' channels, HSE06 gave a value for 43, and was 0.13 eV off on average (7% of the gap). That missed our marks, but beat predicting no change between like cases. Against 24 measured levels of transition metals placed likewise, HSE06 was 0.18 eV off on average (13% of the gap). That passed our check. Against 9 measured levels in insulators, which are less surely assigned, HSE06 gave a value for 7, and was 0.54 eV off on average (8% of the insulator's calculated gap), mostly too low. That missed our marks, but beat predicting no change between like cases. Against 36 measured valence offsets at insulators, HSE06 was 0.73 eV off on average (36% of their size), mostly too low. That missed our marks, but beat predicting no change between like cases. HSE06's isotropic hyperfine couplings were a median of 22% from 9 measured ones. That missed our marks, but beat predicting no change between like cases. This stack's HSE06 barrier for electrons from Si₀.₂₅Ge₀.₇₅ into amorphous SiO₂, as a mean over its interfaces, is 0.81 eV (26%) under one laboratory's measurement. A 4×4 k-mesh moved r²SCAN's formation energies of seven defects by up to 0.03 eV (about 1%) in a stack on Si that is 12 Å wide, and a Si vacancy's by 0.18 eV (about 5%) in one of 11 Å. The search for forms had one round unless the method says two, and it can miss a lower one, above all in a glass. After one round, a harder search put some charge over 0.1 eV lower in r²SCAN in 18 of 70 random defects, by 0.55 eV on average (19% of those formation energies) and up to 1.3. After two, a third round did so in 8 of 50 others, by 0.47 eV on average (23% of those formation energies) and up to 1.0. A state with fewer than two unpaired electrons had our DFT code's light search for lower electronic states, and its standard one lowered none of 180 such states. In 139 defects, VASP's r²SCAN levels on the same structures differed by 0.02 eV on average (0.8% of the first layer's HSE06 gap). In 73 cases drawn at random, a wider search from another seed found a passivated form over 0.1 eV lower in r²SCAN for 21, by up to 3.44 eV (74% of its binding energy). In 69 cases, VASP's r²SCAN binding energy on the same structures differed by 0.03 eV on average (0.5%).", "notes": ["In HSE06's charge +2 the passivant has left the defect's own atoms, and bonds to O168 and O180.", "In HSE06's charge +1 the passivant has left the defect's own atoms, and bonds to O168 and O180.", "In HSE06's charge +1 the named bond is still whole, and another has broken.", "The lone interstitial: In HSE06's charge +1 it brings the new bonds Ge56–H213 and Si64–H213. In HSE06's charge −1 it brings the new bond Si68–H213.", "Bare: Other charges were tried only in r²SCAN, which gave none that HSE06 took up. This cell can't show a shallow level.", "With the passivant: At a level outside the gap of Si₀.₂₅Ge₀.₇₅, one of the two charges would in time give its carrier to those bands. It stays at the defect here, since this thin cell's gap is wider or its own atoms hold it."], "conventions": "Edges, levels and orbitals count from each functional's own valence edge of Si₀.₂₅Ge₀.₇₅, where that layer comes nearest to the bare defect, though a lone interstitial inside that layer counts from the edge at its own place. A built-in field makes that edge vary with depth, which moves any energy that changes the charge. A binding energy is what it takes to remove the passivant, and a reaction energy is negative where passivation gives energy off. An energy at an edge or at mid-gap has the Fermi level there in Si₀.₂₅Ge₀.₇₅, and each defect in its lowest held charge. Atoms keep their numbers in the clean stack, added ones follow those, and z runs across the layers. Each near atom is at its periodic image nearest the defect, so a bond may cross the cell's edge. An IAO charge is an atom's charge in our DFT code's intrinsic atomic orbitals.", "band_edges_eV": {"HSE06": {"Si₀.₂₅Ge₀.₇₅": {"valence": 0.0, "conduction": 0.83}, "amorphous SiO₂": {"valence": -4.38, "conduction": 3.09}}, "HISS": {"Si₀.₂₅Ge₀.₇₅": {"valence": 0.0, "conduction": 1.11}, "amorphous SiO₂": {"valence": -4.92, "conduction": 3.62}}, "TASK": {"Si₀.₂₅Ge₀.₇₅": {"valence": 0.0, "conduction": 0.82}, "amorphous SiO₂": {"valence": -4.14, "conduction": 4.36}}, "r²SCAN": {"Si₀.₂₅Ge₀.₇₅": {"valence": 0.0, "conduction": 0.48}, "amorphous SiO₂": {"valence": -3.74, "conduction": 2.62}}, "G₀W₀ from HSE06, in the bulk crystal, on HSE06's scale, with no like correction to the defect's levels": {"known_error": "G₀W₀'s edges aren't shown to be better than the hybrids'. It has no vertex terms or vibrations, its gap of Si is 1.41 eV, or 26% over the 1.12 measured at room temperature, and a start from r²SCAN made seven crystals' gaps 6 to 15% narrower.", "Si₀.₂₅Ge₀.₇₅": {"valence": -0.53, "conduction": 0.48}}}, "binding_energy_eV": {"against 2 free H atoms": {"with both in charge 0": {"HSE06": 4.57, "HISS": 4.75, "r²SCAN": 4.79}, "at the valence edge": {"HSE06": 4.57, "HISS": 4.75, "r²SCAN": 4.79}, "at mid-gap": {"HSE06": 4.57, "HISS": 4.75, "r²SCAN": 4.79}, "at the conduction edge": {"HSE06": 4.57, "HISS": 4.75, "r²SCAN": 4.79}}, "against 2 separate atoms of interstitial H, as found at one place 8.6 Å into the Si₀.₂₅Ge₀.₇₅": {"at the valence edge, where HSE06 gives that the charge +1": {"HSE06": 2.33, "r²SCAN": 2.7}, "at mid-gap, where HSE06 gives that the charge −1": {"HSE06": 2.9, "r²SCAN": 2.9}, "at the conduction edge, where HSE06 gives that the charge −1": {"HSE06": 2.06, "r²SCAN": 2.42}}}, "reaction_energy_at_mid-gap_eV": {"exchanging atoms with H₂ molecules": {"HSE06": -0.04, "HISS": -0.22, "r²SCAN": -0.12}}, "effect on the gap of Si₀.₂₅Ge₀.₇₅": {"bare, it is neutral across the gap; with the passivant, it is neutral across the gap": ["HSE06", "HISS", "TASK", "r²SCAN"]}, "lowest_held_charges_as_the_Fermi_level_rises_through_that_gap": {"bare": {"HSE06": ["0"], "HISS": ["0"], "TASK": ["0"], "r²SCAN": ["0"]}, "passivated": {"HSE06": ["0"], "HISS": ["0"], "TASK": ["0"], "r²SCAN": ["0"]}}, "charge_transition_levels_eV": {"bare": "No deep level was found.", "passivated": {"+2/+1, which are never the lowest together in HSE06": {"HSE06": -0.23, "HISS": -0.12, "TASK": -0.54, "r²SCAN": -0.47}, "+2/0": {"HSE06": -1.34, "HISS": -1.36, "TASK": -2.03, "r²SCAN": -1.64}, "+1/0, which are never the lowest together in HSE06": {"HSE06": -2.46, "HISS": -2.6, "TASK": -3.52, "r²SCAN": -2.81}}}, "agreement_of_the_functionals": {"spread_of_the_binding_energy_at_mid-gap": "0.22 eV, or 5% of HSE06's binding energy", "all_give_the_reaction_with_the_elements_one_sign": true}, "bare_at_mid-gap_in_HSE06": [{"charge": "0", "net_spin_moment_mu_B": 0, "atoms": [{"atom": "Si2", "bonds_angstrom": {"O168": 1.655, "Ge13": 2.406, "Ge12": 2.426, "Si7": 2.442}, "bond_angles_degrees": [102.5, 109.6, 109.8, 109.8, 111.5, 113.0], "iao_charge": 0.57, "iao_charge_in_the_clean_stack": 0.57}, {"atom": "Si7", "bonds_angstrom": {"O180": 1.681, "Si15": 2.359, "Ge16": 2.366, "Si2": 2.442}, "bond_angles_degrees": [100.2, 104.7, 106.1, 107.3, 111.5, 126.6], "iao_charge": 0.5, "iao_charge_in_the_clean_stack": 0.5}], "distances_across_the_defect_angstrom": {"Si2–Si7": 2.44}, "largest_move_of_a_host_atom_angstrom": {"within 5 Å": 0.0, "beyond": 0.01}, "included_correction_for_periodic_images_eV": 0.0}], "passivated_in_HSE06": [{"charge": "+2", "net_spin_moment_mu_B": 0, "atoms": [{"atom": "H213", "bonds_angstrom": {"O168": 0.976}, "iao_charge": 0.44}, {"atom": "H214", "bonds_angstrom": {"O180": 0.986}, "iao_charge": 0.43}, {"atom": "Si2", "bonds_angstrom": {"O168": 1.864, "Ge13": 2.401, "Ge12": 2.429, "Si7": 2.468}, "bond_angles_degrees": [103.3, 108.1, 108.1, 109.4, 111.9, 116.0], "iao_charge": 0.42, "iao_charge_in_the_clean_stack": 0.57}, {"atom": "Si7", "bonds_angstrom": {"O180": 1.925, "Si15": 2.355, "Ge16": 2.358, "Si2": 2.468}, "bond_angles_degrees": [99.8, 104.0, 107.0, 109.5, 111.0, 124.9], "iao_charge": 0.34, "iao_charge_in_the_clean_stack": 0.5}], "distances_across_the_defect_angstrom": {"Si2–Si7": 2.47}, "new_bonds_angstrom": {"O168–H213": 0.98, "O180–H214": 0.99}, "largest_move_of_a_host_atom_angstrom": {"within 5 Å": 0.21, "beyond": 0.08}, "localised_orbitals": [{"eV": 0.26, "spin": "both", "filling": 0.0, "share_on_the_near_atoms": 0.58, "largest_shares": {"Si7": 0.19, "Si2": 0.15, "Si28": 0.05, "O180": 0.04}}], "included_correction_for_periodic_images_eV": 0.34}, {"charge": "+1", "net_spin_moment_mu_B": 1, "atoms": [{"atom": "H213", "bonds_angstrom": {"O168": 0.976}, "iao_charge": 0.44}, {"atom": "H214", "bonds_angstrom": {"O180": 0.97}, "iao_charge": 0.4}, {"atom": "Si2", "bonds_angstrom": {"O168": 1.892, "Si7": 2.36, "Ge13": 2.394, "Ge12": 2.413}, "bond_angles_degrees": [106.4, 107.1, 107.6, 109.1, 109.3, 117.2], "iao_charge": 0.42, "iao_charge_in_the_clean_stack": 0.57}, {"atom": "Si7", "bonds_angstrom": {"Si15": 2.301, "Ge16": 2.356, "Si2": 2.36}, "bond_angles_degrees": [105.9, 110.8, 110.9], "iao_charge": 0.02, "iao_charge_in_the_clean_stack": 0.5}, {"atom": "O180", "bonds_angstrom": {"H214": 0.97, "Si126": 1.62}, "bond_angles_degrees": [116.9], "iao_charge": -0.85, "iao_charge_in_the_clean_stack": -0.89}], "distances_across_the_defect_angstrom": {"Si2–Si7": 2.36}, "new_bonds_angstrom": {"O168–H213": 0.98, "O180–H214": 0.97}, "broken_bonds_angstrom": {"Si7–O180": 2.73}, "largest_move_of_a_host_atom_angstrom": {"within 5 Å": 0.79, "beyond": 0.23}, "hirshfeld_spins": {"Si7": 0.48, "Si2": 0.09}, "hyperfine_couplings_MHz": [{"atom": "Si7", "isotope": "Si-29", "isotropic": -327.1, "principal_values": [-452.0, -266.3, -263.1]}, {"atom": "O180", "isotope": "O-17", "isotropic": -71.1, "principal_values": [-83.5, -65.0, -64.7]}, {"atom": "Si28", "isotope": "Si-29", "isotropic": -36.4, "principal_values": [-47.0, -31.2, -30.9]}, {"atom": "Si2", "isotope": "Si-29", "isotropic": -16.4, "principal_values": [-38.3, -8.7, -2.3]}], "localised_orbitals": [{"eV": -0.84, "spin": "up", "filling": 1.0, "share_on_the_near_atoms": 0.4, "largest_shares": {"Si7": 0.22, "Si2": 0.05, "Si15": 0.04, "Si28": 0.03}}, {"eV": 0.47, "spin": "down", "filling": 0.0, "share_on_the_near_atoms": 0.63, "largest_shares": {"Si7": 0.31, "Si2": 0.11}}], "included_correction_for_periodic_images_eV": 0.1}, {"charge": "0", "net_spin_moment_mu_B": 0, "atoms": [{"atom": "H213", "bonds_angstrom": {"Si7": 1.476}, "iao_charge": -0.13}, {"atom": "H214", "bonds_angstrom": {"Si2": 1.494}, "iao_charge": -0.16}, {"atom": "Si2", "bonds_angstrom": {"H214": 1.494, "O168": 1.645, "Ge12": 2.392, "Ge13": 2.395}, "bond_angles_degrees": [98.6, 101.6, 106.1, 113.6, 115.9, 117.7], "iao_charge": 0.72, "iao_charge_in_the_clean_stack": 0.57}, {"atom": "Si7", "bonds_angstrom": {"H213": 1.476, "O180": 1.661, "Ge16": 2.321, "Si15": 2.352}, "bond_angles_degrees": [99.2, 104.3, 104.8, 104.9, 111.6, 129.0], "iao_charge": 0.66, "iao_charge_in_the_clean_stack": 0.5}], "distances_across_the_defect_angstrom": {"Si2–Si7": 3.92}, "new_bonds_angstrom": {"Si2–H214": 1.49, "Si7–H213": 1.48}, "broken_bonds_angstrom": {"Si2–Si7": 3.92}, "largest_move_of_a_host_atom_angstrom": {"within 5 Å": 1.14, "beyond": 0.12}, "included_correction_for_periodic_images_eV": 0.0, "near_atoms_angstrom": {"H214": [-1.01, -0.68, 0.06], "Si7": [1.02, 0.69, 0.04], "O180": [0.98, -0.12, -1.4], "Si15": [-0.67, 1.96, 1.07], "Ge16": [1.89, -0.63, 1.74], "H213": [2.03, 1.75, -0.14], "Si2": [-2.04, -1.77, 0.04], "Si126": [1.42, -1.57, -2.0], "O111": [-1.26, 2.85, -0.18], "O161": [0.09, -2.22, -2.65], "O168": [-2.31, -2.12, -1.54], "Ge20": [-2.28, 0.82, 2.57], "Si6": [3.11, -1.91, 0.27], "Si138": [-1.46, -1.84, -2.89], "Ge13": [-0.91, -3.51, 1.23], "Ge12": [-3.77, -0.63, 1.24], "O163": [3.99, -0.85, -0.58], "O172": [3.69, 1.19, -2.27], "Ge24": [3.4, 0.89, 2.85], "O207": [2.94, 3.53, -1.29], "Si136": [3.71, 2.79, -2.49], "Si8": [3.55, 4.0, 0.15], "Ge11": [4.77, 2.25, 1.3]}}], "hydrogen's_vibrations_in_r²SCAN": {"charge": "0", "stretches_with_only_that_bond's_atoms_moving_per_cm": [{"bond": "Si2–H214", "length_angstrom": 1.493, "with_H": {"harmonic": 2135, "anharmonic_fundamental": 2053}, "with_D": {"harmonic": 1536, "anharmonic_fundamental": 1493}}], "harmonic_modes_of_its_H_with_all_other_atoms_held_per_cm": [570, 634, 800, 814, 2104, 2245], "their_zero_point_energy_eV": {"H": 0.444, "D": 0.314}}, "higher_forms_with_the_passivant": {"charge +2": {"r²SCAN": [{"eV_higher": 0.15, "net_spin_moment_mu_B": 0, "new_bonds_angstrom": {"O111–H213": 0.97, "O157–H214": 0.98}}, {"eV_higher": 0.56, "net_spin_moment_mu_B": 0, "new_bonds_angstrom": {"O157–H213": 1.01, "O161–H214": 0.98}}]}, "charge 0": {"r²SCAN": [{"eV_higher": 0.12, "net_spin_moment_mu_B": 0, "new_bonds_angstrom": {"Si2–H214": 1.48, "Si7–H213": 1.49}, "broken_bonds_angstrom": {"Si2–Si7": 3.92}}, {"eV_higher": 1.43, "net_spin_moment_mu_B": 0, "new_bonds_angstrom": {"Si2–H214": 1.49, "Si7–H213": 1.82, "Si15–H213": 1.53}, "broken_bonds_angstrom": {"Si2–Si7": 4.34, "Si7–Si15": 2.95}}, {"eV_higher": 2.73, "net_spin_moment_mu_B": 0, "new_bonds_angstrom": {"O168–H213": 0.97, "O180–H214": 0.97}, "broken_bonds_angstrom": {"Si7–O180": 3.06}}]}}, "charges_tried_and_not_held_with_the_passivant": {"r²SCAN": {"−1": "an electron lay in the stack's own empty states, wholly or in part", "−2": "an electron lay in the stack's own empty states, wholly or in part"}}, "run_times": ["r²SCAN relaxation in our DFT code, 62 runs (212 to 214 atoms): 55 to 1,174 s each on 16 vCPUs (AMD EPYC, AMD EPYC 9755, Intel Xeon, Intel Xeon 6975P-C, Intel Xeon Platinum 8488C).", "search of the defect's forms with the learned potential PET-MAD, 6 runs (212 to 214 atoms): 186 to 349 s each on 16 vCPUs (AMD EPYC, Intel Xeon).", "r²SCAN single point with a search for lower states in our DFT code, 8 runs (212 to 214 atoms): 140 to 776 s each on 16 vCPUs (AMD EPYC, Intel Xeon).", "r²SCAN rough single points on the proposed forms in our DFT code, 15 runs (212 to 214 atoms): 34 to 217 s each on 16 vCPUs (AMD EPYC, AMD EPYC 9R45, Intel Xeon, Intel Xeon 6975P-C).", "relaxations with a learned potential, and not DFT, 11 runs (212 to 214 atoms): 3 to 12 s each on one shared H100.", "HSE06 relaxation in our DFT code, 7 runs (212 to 214 atoms): 267 to 484 s each on 16 vCPUs (AMD EPYC, Intel Xeon, Intel Xeon 6975P-C).", "HSE06 single point with a search for lower states in our DFT code (212 atoms): 38 s on one H200.", "HSE06 single point with a search for lower states in our DFT code, 7 runs (212 to 214 atoms): 576 to 1,029 s each on 32 vCPUs (AMD EPYC, Intel Xeon).", "HISS single point with a search for lower states in our DFT code, 4 runs (212 to 214 atoms): 940 to 1,865 s each on 32 vCPUs (AMD EPYC, Intel Xeon).", "HISS single point with a search for lower states in our DFT code (212 atoms): 64 s on one H100.", "TASK single point with a search for lower states in our DFT code, 5 runs (212 to 214 atoms): 139 to 735 s each on 16 vCPUs (AMD EPYC, Intel Xeon, Intel Xeon 6975P-C).", "HSE06 relaxation in our DFT code, 4 runs (213 to 214 atoms): 522 to 1,248 s each on 32 vCPUs (Intel Xeon).", "r²SCAN displacements of hydrogen in our DFT code (214 atoms): 1,740 s on 16 vCPUs (AMD EPYC)."]}